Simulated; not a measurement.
{"property": "formation energy and charge levels of a defect in a 2D semiconductor or insulator", "host": "monolayer WS₂ (2H)", "formula": "WS2", "defect": "I on a site of S", "symbol": "I_S", "series": ["Atoms on a site of S, in monolayer WS₂, with what is put in changing", "Monolayers with I on the site of an anion, with the host changing", "I_S in monolayer WS₂, with the biaxial strain changing"], "method": "Plane-wave PAW DFT in our DFT code, on a free-standing monolayer that repeats only in its plane, with no symmetry and no vibrations. r²SCAN+rVV10 made 67 rough relaxations in a cell of 48 sites at one k-point, from different sites, remade bonds, random moves and net spins, and from the lowest neutral shapes among 120 relaxations in the learned potential PET-MAD and in another. r²SCAN+rVV10 relaxed the lowest few at each charge in the main cell of 108 sites at Γ, and HSE06, which has no dispersion here, relaxed the lowest few of those, and each charge's shape at the next. r²SCAN+rVV10 also tried HSE06's lowest. rev-vdW-DF2 relaxed only r²SCAN+rVV10's lowest, or failing that HSE06's. Each of these three functionals has its own lattice, which is held. Forces were brought under 0.025 eV/Å. The charges from −2 to +2 were tried. The screened hybrid is a single point on HSE06's structure. It is r²SCAN with a share of exact exchange that follows the sheet's calculated screening, from 7% at short range to 100% at long range. Spin–orbit coupling is only in the values that name it, which are single points with any moment along the normal. Each listed charge's lowest state in the main cell was tested by our DFT code's search for lower electronic states. A charged cell is corrected to a lone defect by our own form of the dielectric-slab correction (after Komsa and others, Phys. Rev. X 4, 031044), with r²SCAN+rVV10's static polarisabilities and the far atoms' potentials.", "lab_check_and_known_error": "This kind missed its lab check for levels, sites and ionisation energies, and passed it for the type of doping. The levels were measured by tunnelling in Mo and W dichalcogenides on substrates, while these sheets are free, and are themselves uncertain by 0.1 to 0.35 eV. With spin–orbit shifts added, HSE06's one-electron levels missed 21 measured depths by 0.30 eV on average (14% of the gap, against a mark of 10%), mostly by being shallower, and ordered 87% of clearly different pairs rightly. Its charge transition levels missed 12 by 0.29 eV (15%), the screened hybrid's by 0.27 (14%), and both ordered only 55% rightly. HSE06 had the measured type of doping in 24 of 26 cases, and the site, shape or spin in 10 of 14, some of them measured on thicker crystals, and two hosts' ionisation energies missed by 3% on average. Before doubtful measurements were set aside those were 25 of 29, 10 of 15 and, for three hosts, 6%. No formation energy was checked against a measurement. In r²SCAN+rVV10, and mostly in Mo and W dichalcogenides, a cell about twice as large moved formation energies and levels by 0.02 eV on average (under 1% of the mean energy or gap), though a shallow carrier's can move by 0.2. In that functional VASP repeated 49 formation energies to 0.02 eV on average (0.7% of their mean size), and 99 levels to under 0.01 eV (0.3% of the gap). In 59 cases from across this kind, a search with three times the starts found an HSE06 state that was over 0.1 eV lower (4% of a typical gap) at 10 of 195 charges, by up to 0.85 eV, though at none in a Mo or W dichalcogenide.", "definitions": "A defect counts as named while its guests stay near their sites and no other atom leaves its own by most of a bond. Other defects of the same atoms, such as swaps, weren't searched in full. Charge transition levels are thermodynamic, between the lowest shapes and spins found at each charge, and include the weakly screened energy of charging a sheet in vacuum. Of the band gaps, only the screened hybrid's and G₀W₀'s have that energy too, so a level just beyond another method's edge (a negative depth) can be inside a free sheet's gap. The screened hybrid's depths can be a few tenths of an eV too large, as its gap is mostly wider than G₀W₀'s and lacks spin–orbit coupling. A substrate or a dielectric would narrow the gap, and make donors and acceptors shallower. A carrier spreads over the cell if its mean weight on the outer half of the atoms is over 60% of that on all. A charge that is only such a carrier isn't counted, and a method that doesn't hold a charge has no value for its levels. A defect that is positive at mid-gap acts as a donor, and one that is negative as an acceptor, while a neutral one may still be a deep trap. There two charges are given where a level lies within 0.1 eV, and a neutral defect's spread carrier counts as given up. The screening length is 2π times the in-plane polarisability. One-electron levels are Kohn–Sham eigenvalues above that method's valence band, aligned by the far atoms with no charge correction. They're among the ten bands on either side of the last filled one, less those that spread over the cell. Without spin or spin–orbit coupling each holds two electrons. HSE06's solid reservoirs have r²SCAN+rVV10's cells, which are scaled to its own minimum unless they hold layers, chains or molecules. In a limit that is rich in one of the host's elements, the monolayer sets the other's, and no further compound is considered. A method in which the monolayer is unstable against its elements has no such limits. Heights count from the bent sheet, and nearest atoms are in Å from the defect's middle, with z along the normal. Moments are Hirshfeld's. A small v is a vacancy.", "notes": ["I_S(-1) has another spin within 0.05 eV in HSE06, so its spin is undecided.", "At the charge +2, r²SCAN+rVV10 didn't hold a further hole at the defect.", "At the charge -2 an atom drifted away from the sheet in at least one method, so the levels and the stable charges leave it out."], "host_values": {"lattice_constants_Å": {"HSE06": [3.159], "r²SCAN+rVV10": [3.17], "rev-vdW-DF2": [3.173]}, "bonds_in_HSE06_Å": {"W–S": [2.4]}, "band_gap_eV": {"HSE06": 2.36, "screened hybrid": 2.93, "r²SCAN+rVV10": 1.97, "rev-vdW-DF2": 1.86, "r²SCAN+rVV10 with spin–orbit coupling": 1.71, "G₀W₀ from r²SCAN, on HSE06's structure": 2.7}, "valence_band_from_the_vacuum_eV": {"HSE06": -6.11, "screened hybrid": -6.43, "r²SCAN+rVV10": -5.95, "rev-vdW-DF2": -5.93, "r²SCAN+rVV10 with spin–orbit coupling": -5.72}, "static_screening_length_in_r²SCAN+rVV10_Å": 37.7, "formation_energy_eV_per_formula_unit": {"HSE06": -2.74, "r²SCAN+rVV10": -2.55, "rev-vdW-DF2": -2.49}}, "formation_energy_when_neutral_eV": {"from solid I (Cmce) and α-S": {"HSE06": 2.89, "r²SCAN+rVV10": 2.9, "rev-vdW-DF2": 2.82}, "on the two limits": "They are lower bounds, since a guest's own compounds with the host's elements may form first, which can raise them by several eV.", "W-rich, with I from solid I (Cmce)": {"HSE06": 1.52, "r²SCAN+rVV10": 1.63, "rev-vdW-DF2": 1.58}, "S-rich, with I from solid I (Cmce)": {"HSE06": 2.89, "r²SCAN+rVV10": 2.9, "rev-vdW-DF2": 2.82}}, "charge_with_the_Fermi_level_at_mid_gap": {"HSE06": "+1", "screened hybrid": "+1", "r²SCAN+rVV10": "+1", "rev-vdW-DF2": "+1"}, "charges_stable_within_the_gap": {"HSE06": [1, 0], "screened hybrid": [1, 0, -1]}, "charge_transition_levels": [{"transition": "(+1/0)", "from_the_vacuum_eV": {"HSE06": -4.69, "screened hybrid": -4.75, "r²SCAN+rVV10": -4.75, "rev-vdW-DF2": -4.82, "r²SCAN+rVV10 with spin–orbit coupling": -4.75}, "above_the_valence_band_eV": {"HSE06": 1.42, "screened hybrid": 1.68, "r²SCAN+rVV10": 1.2, "rev-vdW-DF2": 1.11, "r²SCAN+rVV10 with spin–orbit coupling": 0.97}, "below_the_conduction_band_eV": {"HSE06": 0.94, "screened hybrid": 1.24, "r²SCAN+rVV10": 0.77, "rev-vdW-DF2": 0.75, "r²SCAN+rVV10 with spin–orbit coupling": 0.74}}, {"transition": "(0/-1)", "from_the_vacuum_eV": {"HSE06": -3.73, "screened hybrid": -3.8, "r²SCAN+rVV10": -3.79, "rev-vdW-DF2": -3.87, "r²SCAN+rVV10 with spin–orbit coupling": -3.8}, "above_the_valence_band_eV": {"HSE06": 2.39, "screened hybrid": 2.64, "r²SCAN+rVV10": 2.16, "rev-vdW-DF2": 2.06, "r²SCAN+rVV10 with spin–orbit coupling": 1.92}, "below_the_conduction_band_eV": {"HSE06": -0.03, "screened hybrid": 0.29, "r²SCAN+rVV10": -0.19, "rev-vdW-DF2": -0.2, "r²SCAN+rVV10 with spin–orbit coupling": -0.21}}], "agreement_of_the_methods": "HSE06, r²SCAN+rVV10 and rev-vdW-DF2 agree on the sign of the formation energy from the elements, and span 0.08 eV, or 3% of the largest. HSE06, screened hybrid, r²SCAN+rVV10 and rev-vdW-DF2 agree on its charge at mid-gap. From the vacuum, the 4 functionals' (+1/0) levels span 0.13 eV, or 6% of HSE06's gap. From the vacuum, the 4 functionals' (0/-1) levels span 0.14 eV, or 6% of HSE06's gap.", "states": [{"charge": 1, "method": "HSE06", "net_spin_μB": 0, "structure": "One I lies 0.50 Å outwards from a site of S, with 3 W at 2.75 Å.", "Bader_charges_e": ["I -0.15"], "one_electron_levels_in_the_gap_eV": {"HSE06": ["2.15 (×2): empty, 57% on W, 30% on S, 13% on I"], "r²SCAN+rVV10 with spin–orbit coupling": ["1.41 (×2): empty", "1.49 (×2): empty"]}, "charge_correction_eV": 0.84, "nearest_atoms": ["I 0.00 0.00 2.13", "W 0.00 -1.87 0.12", "W -1.62 0.94 0.12", "W 1.62 0.94 0.12", "S 0.00 0.00 -1.36", "S 1.62 -2.80 1.63", "S 3.23 0.00 1.63", "S -3.23 0.00 1.63", "S -1.62 -2.80 1.63", "S -1.61 2.80 1.63", "S 1.62 2.80 1.63"]}, {"charge": 0, "method": "HSE06", "net_spin_μB": 1, "structure": "One I lies 0.68 Å outwards and 0.13 Å sideways from a site of S, with 3 W at 2.80 (×2) and 3.07 Å.", "largest_moments_μB": ["W 0.55", "I 0.15", "W 0.08", "W 0.08"], "Bader_charges_e": ["I -0.23"], "one_electron_levels_in_the_gap_eV": {"HSE06": ["1.27: up, filled, 57% on W, 26% on S, 17% on I", "2.29: up, empty, 65% on W, 26% on S, 9% on I"], "r²SCAN+rVV10 with spin–orbit coupling": ["1.14: filled", "1.61 (×2): empty"]}, "nearest_atoms": ["I 0.00 0.00 2.30", "W 0.10 -1.79 0.14", "W -1.50 0.98 0.14", "W 1.75 1.01 -0.01", "S 0.09 0.05 -1.38", "S 3.30 0.09 1.58", "S 1.72 2.82 1.57", "S -1.51 -2.74 1.64", "S -3.13 0.06 1.64", "S -1.49 2.86 1.63", "S 1.73 -2.72 1.63"]}, {"charge": -1, "method": "HSE06", "net_spin_μB": 2, "structure": "One I lies 0.98 Å outwards and 0.20 Å sideways from a site of S, with 3 W at 2.90 and 3.26 (×2) Å.", "largest_moments_μB": ["W 0.63", "W 0.63", "I 0.27", "W 0.17", "W -0.06"], "Bader_charges_e": ["I -0.33"], "one_electron_levels_in_the_gap_eV": {"HSE06": ["1.32 (×2): up, filled, 57% on W, 26% on S, 16% on I", "0.01: down, filled, 57% on W, 42% on S"], "r²SCAN+rVV10 with spin–orbit coupling": ["1.14: filled", "1.19: filled"]}, "charge_correction_eV": 0.8, "nearest_atoms": ["I 0.00 0.00 2.58", "W 0.00 -1.62 0.18", "W 1.62 1.13 -0.01", "W -1.63 1.13 -0.01", "S 0.00 0.17 -1.43", "S -1.59 2.93 1.56", "S 1.59 2.93 1.56", "S 3.18 0.23 1.57", "S -3.18 0.23 1.57", "S 1.62 -2.59 1.64", "S -1.63 -2.59 1.64"], "next_states_found": [{"higher_by_eV": {"HSE06": 0.04}, "net_spin_μB": 0, "structure": "One I lies 1.12 Å outwards and 0.28 Å sideways from a site of S, with 3 W at 2.94 and 3.40 (×2) Å. Its moments are opposed (a broken-symmetry state), so this isn't a true gap between multiplets."}]}], "run_times": ["r²SCAN+rVV10 single point in our DFT code (48 atoms): 13 s on 4 vCPUs (AMD EPYC).", "r²SCAN+rVV10 rough relaxations of the search, up to eight in turn, in our DFT code, 19 runs (48 atoms): 35 to 4,343 s each on 4 vCPUs (AMD EPYC, Intel Xeon).", "relaxations with a learned potential, and not DFT (48 atoms): 6 s on one shared H100.", "relaxations with the learned potential PET-MAD, and not DFT (48 atoms): 63 s on 16 vCPUs (Intel Xeon).", "r²SCAN+rVV10 single point in our DFT code, 6 runs (108 atoms): 21 to 331 s each on 16 vCPUs (AMD EPYC, Intel Xeon).", "r²SCAN+rVV10 relaxation in our DFT code, 6 runs (108 atoms): 52 to 2,809 s each on 16 vCPUs (AMD EPYC, Intel Xeon).", "HSE06 single point in our DFT code (108 atoms): 15 s on one H200.", "HSE06 relaxation in our DFT code, 10 runs (108 atoms): 11 to 132 s each on one H100.", "HSE06 relaxation in our DFT code (108 atoms): 19 s on one H200.", "HSE06 search for a lower electronic state in our DFT code, 2 runs (108 atoms): 31 to 38 s each on one H200.", "r²SCAN+rVV10 search for a lower electronic state in our DFT code, 4 runs (108 atoms): 194 to 797 s each on 16 vCPUs (AMD EPYC).", "screened hybrid single point in our DFT code (108 atoms): 20 s on one H200.", "screened hybrid single point with a search for a lower electronic state in our DFT code, 3 runs (108 atoms): 29 to 72 s each on one H200.", "rev-vdW-DF2 single point in our DFT code (108 atoms): 19 s on 16 vCPUs (AMD EPYC).", "rev-vdW-DF2 relaxation with a search for a lower electronic state in our DFT code, 4 runs (108 atoms): 53 to 974 s each on 16 vCPUs (AMD EPYC, Intel Xeon).", "r²SCAN+rVV10 spin–orbit single point in our DFT code (108 atoms): 9 s on one H200.", "r²SCAN+rVV10 spin–orbit single point with a search for a lower electronic state in our DFT code, 2 runs (108 atoms): 15 to 37 s each on one H100.", "HSE06 search for a lower electronic state in our DFT code, 2 runs (108 atoms): 36 to 57 s each on one H100.", "r²SCAN+rVV10 spin–orbit single point with a search for a lower electronic state in our DFT code (108 atoms): 32 s on one H200.", "screened hybrid single point with a search for a lower electronic state in our DFT code (108 atoms): 3,371 s on 32 vCPUs (Intel Xeon).", "r²SCAN+rVV10 spin–orbit single point with a search for a lower electronic state in our DFT code (108 atoms): 2,664 s on 32 vCPUs (Intel Xeon)."]}